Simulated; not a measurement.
{"formula": "Ga2AlCrSe6", "space_group": "C2/c", "property": "electric field gradients and quadrupole couplings", "method": {"name": "r²SCAN", "program": "dft", "known_error": "In our tests on 74 crystals, none a known magnet or with a U, 83 quadrupole couplings lay typically 10% from the measured ones, but small ones can be far off, and in four salts with nearly degenerate d orbitals Fe's Mössbauer splittings were mostly 1.6 to 3 times too large."}, "notes": ["The gradients are for atoms at rest. Vzz is the tensor's principal value of largest size. A coupling is the size of eQVzz/h, for the isotope's tabulated quadrupole moment Q (Stone, IAEA, INDC(NDS)-0833, 2021). A site's number counts its element's sites in the structure's order.", "The gradients are those of the magnetic state, whose order, uneven filling of the orbitals or slight distortion can give a site a gradient or an asymmetry that the structure's symmetry forbids. Where it makes a site's atoms differ, the largest is given. An NQR line leaves out the hyperfine field of that order, which would split it.", "The remaining notes are on the crystal's structure and ground state.", "r²SCAN can choose the wrong magnetic order, or give one to a crystal that really has none."], "caution": "Some of these results are doubtful; see the notes after them.", "structure": {"cell": {"a": 12.277, "b": 11.283, "c": 6.539, "beta": 100.63}, "sites": [["Ga", "8f", 0.1814, 0.0936, 0.2971], ["Al", "4e", 0, 0.7589, 0.25], ["Cr", "4e", 0, 0.4116, 0.25], ["Se", "8f", 0.1103, 0.4137, 0.6224], ["Se", "8f", 0.1228, 0.2676, 0.1004], ["Se", "8f", 0.1291, 0.091, 0.6302]], "relaxed_in": "r²SCAN", "starting_structure": "a calculated one from the Alexandria database"}, "values": {"sites": {"Ga": {"Vzz_1e21_V_per_m2": 3.88, "asymmetry": 0.75, "isotope": "69Ga", "quadrupole_coupling_size_MHz": 16.1, "highest_NQR_line_MHz": 8.75}, "Al": {"Vzz_1e21_V_per_m2": -1.42, "asymmetry": 0.08, "Vzz_axis": "towards a neighbouring Se", "isotope": "27Al", "quadrupole_coupling_size_MHz": 5.05, "highest_NQR_line_MHz": 1.51}, "Cr": {"Vzz_1e21_V_per_m2": 0.73, "asymmetry": 0.4, "isotope": "53Cr", "quadrupole_coupling_size_MHz": 2.65, "highest_NQR_line_MHz": 1.36}, "Se1": {"Vzz_1e21_V_per_m2": 12.7, "asymmetry": 0.12}, "Se2": {"Vzz_1e21_V_per_m2": -22.5, "asymmetry": 0.96}, "Se3": {"Vzz_1e21_V_per_m2": -35.0, "asymmetry": 0.23}}}, "ground_state": {"method": "r²SCAN", "program": "dft", "energy_above_hull_meV_per_atom": 79, "magnetic_order": "antiferromagnetic"}, "notes_on_the_results": {"notes": ["By Löwdin's projections, Al's p orbital along the axis of Vzz holds 0.61 electrons, and the two across it 0.57 each on average. These counts move charge from anions to cations, so they compare only between sites with like neighbours, and to about 0.03 electron. In our tests an imbalance of under 0.2 electron followed the gradient poorly.", "Where the asymmetry is near 1, Vzz's sign and axis say little.", "The remaining notes are on the crystal's structure and ground state.", "Without a U, the gap in r²SCAN of a compound with moments on an open d shell can be several times too narrow."]}, "run_times": {"this_property": ["r²SCAN single point with electric field gradients (40 atoms, 48 k-points, spin-polarised): 2.1 min on 16 vCPUs (AMD EPYC).", "r²SCAN single point (40 atoms, 48 k-points, spin-polarised): 3.2 min on 16 vCPUs (AMD EPYC).", "Together these used 85 vCPU-minutes."]}}